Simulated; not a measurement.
{"formula": "LaGaOS2", "space_group": "Pbcm", "property": "self-trapping of a carrier as a small polaron", "of": {"carrier": "electron"}, "method": {"name": "r²SCAN supercell at one k-point, searched from several distortions in PBEsol, with the carrier's self-interaction avoided by taking its energy from an orbital of the distorted, neutral cell and its forces from a run with a twentieth of it", "program": "VASP 6.6.1, with our DFT code for the permittivities", "known_error": "In 34 cases in oxides and halides, of which only three were free holes, it agreed with measurement on whether a carrier traps itself."}, "notes": ["Only a few of the crystal's bonds and sites were distorted, so a trap elsewhere isn't ruled out.", "The remaining notes are on the crystal's structure and ground state.", "A real form can lie above another if it is made at high pressure or temperature. DFT can also misrank two forms, as r²SCAN puts rutile above anatase, and hcp Co above bcc.", "The gap in r²SCAN is typically 20 to 30% too narrow, by our tests."], "caution": "Some of these results are doubtful; see the notes after them.", "structure": {"cell": {"a": 5.791, "b": 11.51, "c": 5.574}, "sites": [["La", "4d", 0.1501, 0.1075, 0.25], ["Ga", "4d", 0.4815, 0.8351, 0.25], ["O", "4c", 0.3758, 0.25, 0], ["S", "4d", 0.0999, 0.8452, 0.25], ["S", "4d", 0.3427, 0.5096, 0.25]], "relaxed_in": "r²SCAN", "starting_structure": "a calculated one from the Materials Project"}, "values": {"trapping_energy_eV": 0.0}, "ground_state": {"method": "r²SCAN", "program": "our DFT code", "energy_above_hull_meV_per_atom": 13, "magnetic_order": "none"}, "notes_on_the_results": {"notes": ["The supercell has 80 atoms, and its images lie 11.6 Å apart. In that cell, at one mean-value k-point, away from Γ, VASP relaxed two starting distortions with PBEsol, in which none bound the electron, and then the likeliest of them with r²SCAN. In r²SCAN, at that k-point, the undistorted cell's lowest empty orbital is 94% on La, counting only what lies within spheres about the atoms, which would miss much of it if it is s-like.", "No self-trapped electron was found. From the likeliest starting structure it spread too far to count as localised in both functionals, even when the forces that it exerts on the atoms were artificially increased. So the trapping energy is given as 0. A large polaron, wider than the cell, isn't ruled out.", "A starting distortion around a single atom was calculated for La, and for no other element. Much of the conduction-band bottom lies on La, whose 4f levels r²SCAN puts too low, so the result is less certain than usual.", "The remaining notes are on the crystal's structure and ground state.", "The crystal lies 13 meV per atom above another structure of this formula, one built by analogy with a form of LaGaOSe₂, in space group Pca2_1."]}, "run_times": {"this_property": ["Our DFT code, r²SCAN single point (20 atoms, 24 k-points): 19 s on 4 vCPUs (Intel Xeon).", "Our DFT code, r²SCAN DFPT Γ-point phonons, permittivity and Born charges with their ground state (20 atoms, 48 k-points, further k-points of its own for the field's response): 75 s on 16 vCPUs (AMD EPYC).", "pydefect, finite-size charge corrections, 3 runs: 2 to 3 s each on 4 vCPUs, summing to 8 s."]}}